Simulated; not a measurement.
{"material": "amorphous Ti₀.₉Sn₀.₁O₁.₇₁N₀.₁₉ on GaN", "family": "amorphous insulators on GaN and silicon carbide", "design": {"channel": "GaN", "host": "Ti", "guest": "Sn", "share": 0.1, "nitrogen": 0.1}, "what": "one cell of amorphous Ti₀.₉Sn₀.₁O₁.₇₁N₀.₁₉", "formula": "Sn4Ti33N8O62", "method": "Quenched from the melt with the learned potential PET-MAD, which also gave the vibrations, and relaxed with its cell in r²SCAN (our DFT code). The gap with vibrations is from one snapshot, so its difference from the gap at rest is noisy. A gap is at Γ. It passes over one filled level for every 20 anions, and up to as many empty ones that are spread over fewer than ten atoms. The optical permittivity is from r²SCAN in VASP.", "check_against_measurements": {"summary": "Barriers for holes were compared with 18 photoemission values from three groups, mostly of simple oxides on GaN. A change of insulator within one group's values was 0.63 eV off, against 1.03 eV for predicting no change, but among the metal oxides alone it was hardly better than predicting no change. Barriers for electrons failed the same check (1.6 eV off, no better than no change), and oxynitrides, the interface's own dipole and the other properties are unchecked.", "properties": {"barrier for holes": {"bar": "missed, with an error in a change of 0.63 eV, where 0.5 was allowed and predicting no change gives 1.03", "least_change_taken_as_resolved": "0.65 eV"}}, "failed": {"barrier for electrons": "an error in a change of 1.63 eV, against a bar of 0.50 and 1.60 for predicting no change"}}, "known_limit": "Against 12 measured cases on GaN and SiC, ten of this method's conduction edges were within about 0.8 eV, as often high as low. MgO's was about 3 eV too low, and that of an oxide of Al and Ti 1.5 eV too high. So a change in the barrier for electrons between insulators was no better than predicting none.", "caveats": ["By our own rule, a cell is partly crystallised if its cations' strongest Bragg peak is over half a perfect crystal's. Glassy ones have 0.15 to 0.4 of it, and some lie between.", "The hybrid's gaps of these glasses can miss those of real films by about 2 eV either way. Silica's is 9.9 eV against a measured 8.9 (Afanas'ev and Stesmans, 2000), and MgO's barriers on GaN are 2.3 eV for holes and 0.1 for electrons, against a measured 1.2 and 2.8 (Supardan and colleagues, 2019)."], "quench_ps": 14.1, "partly_crystallised": false, "gap_ev": {"r2scan": 2.559, "hse06": 3.538, "dielectric_dependent_pbe0": 3.841, "dielectric_dependent_pbe0_with_vibrations": 3.786}, "cations": {"Sn": {"anions_around": 4.75, "median_bond_angstrom": 2.102}, "Ti": {"anions_around": 5.242, "median_bond_angstrom": 1.911}}, "largest_force_left_ev_angstrom": 0.056, "structure_from_learned_potential": {"lattice_angstrom": [[11.403, 0.0, 0.0], [0.0, 11.403, 0.0], [0.0, 0.0, 11.403]], "sites_fractional": [["O", 0.6876, 0.9671, 0.9066], ["O", 0.4609, 0.009, 0.3096], ["O", 0.5613, 0.847, 0.0797], ["O", 0.919, 0.8701, 0.9577], ["N", 0.977, 0.8017, 0.2459], ["O", 0.3499, 0.8092, 0.1955], ["Ti", 0.6813, 0.6274, 0.318], ["Ti", 0.574, 0.0126, 0.4577], ["Ti", 0.0758, 0.6031, 0.0156], ["Ti", 0.5233, 0.1953, 0.9711], ["Ti", 0.6399, 0.4023, 0.7546], ["Ti", 0.5289, 0.8976, 0.9235], ["Ti", 0.823, 0.5791, 0.8068], ["N", 0.7303, 0.5278, 0.6798], ["O", 0.9904, 0.036, 0.0731], ["O", 0.9349, 0.2999, 0.9044], ["Ti", 0.4366, 0.2599, 0.5674], ["O", 0.9433, 0.5865, 0.5371], ["O", 0.9407, 0.6939, 0.7555], ["Ti", 0.8157, 0.3898, 0.2929], ["O", 0.8408, 0.5775, 0.332], ["O", 0.2511, 0.9399, 0.3995], ["Ti", 0.0297, 0.584, 0.6746], ["Sn", 0.1957, 0.173, 0.0684], ["O", 0.4524, 0.3238, 0.2391], ["O", 0.0165, 0.1056, 0.6598], ["N", 0.1107, 0.7612, 0.0072], ["O", 0.0296, 0.9295, 0.4982], ["N", 0.185, 0.3398, 0.9847], ["Ti", 0.0856, 0.4047, 0.2168], ["Ti", 0.5424, 0.4398, 0.1594], ["Ti", 0.6791, 0.8669, 0.2036], ["O", 0.0548, 0.2324, 0.1721], ["Ti", 0.7904, 0.533, 0.526], ["O", 0.5851, 0.3348, 0.0456], ["N", 0.123, 0.4153, 0.0372], ["O", 0.6761, 0.6353, 0.4729], ["O", 0.4197, 0.6681, 0.9904], ["Ti", 0.7717, 0.5989, 0.0546], ["O", 0.583, 0.3084, 0.6268], ["O", 0.951, 0.4649, 0.7443], ["N", 0.6478, 0.2438, 0.858], ["Ti", 0.9224, 0.1256, 0.1941], ["Ti", 0.9324, 0.2118, 0.7557], ["O", 0.5031, 0.0577, 0.8445], ["O", 0.8091, 0.1565, 0.0551], ["O", 0.9715, 0.3961, 0.3256], ["O", 0.42, 0.5444, 0.199], ["Sn", 0.0587, 0.8345, 0.8343], ["O", 0.1556, 0.9355, 0.1973], ["O", 0.3174, 0.2677, 0.6702], ["Sn", 0.6763, 0.091, 0.7671], ["O", 0.0962, 0.2841, 0.7484], ["O", 0.7869, 0.9631, 0.1457], ["Ti", 0.9944, 0.6507, 0.3079], ["N", 0.0604, 0.5716, 0.1857], ["O", 0.9894, 0.0448, 0.3192], ["O", 0.6425, 0.4722, 0.2816], ["O", 0.8158, 0.2395, 0.2573], ["O", 0.567, 0.7279, 0.2683], ["O", 0.121, 0.555, 0.8543], ["Ti", 0.066, 0.4018, 0.8657], ["O", 0.4051, 0.3696, 0.4611], ["O", 0.3428, 0.5985, 0.4181], ["O", 0.1183, 0.7239, 0.4015], ["O", 0.2756, 0.8087, 0.591], ["O", 0.3646, 0.915, 0.9283], ["Ti", 0.4909, 0.1604, 0.2522], ["Ti", 0.2387, 0.6811, 0.5052], ["Ti", 0.0308, 0.8696, 0.1012], ["Ti", 0.3248, 0.0478, 0.8581], ["O", 0.1763, 0.5831, 0.6096], ["O", 0.7655, 0.3839, 0.458], ["Ti", 0.4546, 0.7079, 0.1437], ["Ti", 0.5474, 0.6298, 0.9032], ["O", 0.9177, 0.584, 0.9746], ["Ti", 0.3597, 0.4596, 0.3399], ["O", 0.1825, 0.0683, 0.9303], ["Ti", 0.334, 0.9537, 0.5499], ["O", 0.8025, 0.4366, 0.1201], ["O", 0.5243, 0.4972, 0.814], ["O", 0.8561, 0.085, 0.8279], ["Ti", 0.1816, 0.1788, 0.6527], ["O", 0.7218, 0.6687, 0.9098], ["O", 0.1485, 0.1689, 0.4991], ["Ti", 0.8337, 0.0048, 0.9792], ["O", 0.4789, 0.9013, 0.533], ["N", 0.6622, 0.0729, 0.5904], ["O", 0.6687, 0.9238, 0.3524], ["O", 0.6027, 0.5701, 0.0615], ["O", 0.6006, 0.1737, 0.3859], ["O", 0.5524, 0.1192, 0.1131], ["O", 0.8601, 0.1539, 0.4762], ["Ti", 0.0048, 0.0856, 0.4912], ["O", 0.3155, 0.1147, 0.1871], ["O", 0.2709, 0.0364, 0.6962], ["O", 0.7476, 0.4506, 0.8854], ["Ti", 0.0793, 0.8894, 0.3489], ["Ti", 0.7265, 0.2176, 0.5223], ["Sn", 0.7726, 0.3114, 0.9887], ["O", 0.22, 0.404, 0.2978], ["O", 0.7609, 0.7121, 0.1684], ["O", 0.4149, 0.1091, 0.5164], ["O", 0.5406, 0.7763, 0.8284], ["O", 0.3677, 0.192, 0.9516], ["O", 0.8085, 0.2616, 0.6721], ["Ti", 0.3134, 0.9561, 0.2509]]}, "structure_after_r2scan": {"lattice_angstrom": [[11.607, -0.116, -0.295], [-0.116, 11.403, -0.172], [-0.295, -0.172, 11.254]], "sites_fractional": [["O", 0.6818, 0.9605, 0.8929], ["O", 0.4554, 0.0083, 0.3054], ["O", 0.5522, 0.8336, 0.0722], ["O", 0.9181, 0.8704, 0.9466], ["N", 0.9672, 0.808, 0.2564], ["O", 0.3453, 0.8094, 0.1882], ["Ti", 0.6804, 0.6203, 0.3162], ["Ti", 0.5753, 0.0078, 0.4462], ["Ti", 0.0738, 0.6066, 0.0271], ["Ti", 0.5274, 0.1906, 0.967], ["Ti", 0.6443, 0.3991, 0.7535], ["Ti", 0.5262, 0.8932, 0.917], ["Ti", 0.8245, 0.5807, 0.8121], ["N", 0.7327, 0.5221, 0.6813], ["O", 0.9812, 0.0269, 0.0822], ["O", 0.938, 0.2972, 0.9087], ["Ti", 0.4317, 0.268, 0.5665], ["O", 0.9428, 0.5855, 0.5451], ["O", 0.9381, 0.6925, 0.7624], ["Ti", 0.8247, 0.3875, 0.2958], ["O", 0.8378, 0.5747, 0.3365], ["O", 0.2522, 0.9454, 0.3994], ["Ti", 0.0313, 0.5825, 0.6903], ["Sn", 0.2172, 0.1963, 0.0548], ["O", 0.4489, 0.3146, 0.2249], ["O", 0.019, 0.1064, 0.6662], ["N", 0.1052, 0.7652, 0.0122], ["O", 0.026, 0.9357, 0.501], ["N", 0.2012, 0.3641, 0.991], ["Ti", 0.0877, 0.4172, 0.2165], ["Ti", 0.5355, 0.4317, 0.1556], ["Ti", 0.6729, 0.8512, 0.1969], ["O", 0.0706, 0.2429, 0.1632], ["Ti", 0.793, 0.532, 0.5284], ["O", 0.5934, 0.3265, 0.0473], ["N", 0.1271, 0.4345, 0.0468], ["O", 0.6786, 0.6321, 0.4726], ["O", 0.4153, 0.6518, 0.9858], ["Ti", 0.7675, 0.5874, 0.0532], ["O", 0.5833, 0.3042, 0.6243], ["O", 0.9482, 0.4643, 0.7505], ["N", 0.6516, 0.2379, 0.8567], ["Ti", 0.9488, 0.1454, 0.1935], ["Ti", 0.9317, 0.2062, 0.7592], ["O", 0.4996, 0.0563, 0.838], ["O", 0.8224, 0.1547, 0.0574], ["O", 0.9781, 0.4028, 0.3277], ["O", 0.4195, 0.5418, 0.2009], ["Sn", 0.0579, 0.8371, 0.8383], ["O", 0.1482, 0.9283, 0.2005], ["O", 0.3174, 0.2799, 0.6679], ["Sn", 0.6724, 0.0838, 0.7632], ["O", 0.0969, 0.2883, 0.7575], ["O", 0.7671, 0.9366, 0.1153], ["Ti", 0.9867, 0.6579, 0.3185], ["N", 0.0559, 0.5838, 0.1981], ["O", 0.0074, 0.061, 0.3224], ["O", 0.6424, 0.4632, 0.2772], ["O", 0.8308, 0.2363, 0.2606], ["O", 0.5658, 0.7207, 0.2626], ["O", 0.1137, 0.5601, 0.8597], ["Ti", 0.0672, 0.4035, 0.8778], ["O", 0.4163, 0.3755, 0.4537], ["O", 0.3333, 0.6043, 0.426], ["O", 0.1144, 0.7322, 0.4125], ["O", 0.2846, 0.8184, 0.5967], ["O", 0.3656, 0.9118, 0.9203], ["Ti", 0.4912, 0.1556, 0.2457], ["Ti", 0.2349, 0.6868, 0.5175], ["Ti", 0.0195, 0.8643, 0.1057], ["Ti", 0.324, 0.0456, 0.855], ["O", 0.1734, 0.5944, 0.6223], ["O", 0.7711, 0.3808, 0.4585], ["Ti", 0.4458, 0.7041, 0.1397], ["Ti", 0.5437, 0.622, 0.9018], ["O", 0.9138, 0.59, 0.9831], ["Ti", 0.3592, 0.4712, 0.3419], ["O", 0.1868, 0.0726, 0.9256], ["Ti", 0.3399, 0.9613, 0.5472], ["O", 0.81, 0.431, 0.1217], ["O", 0.5284, 0.4878, 0.8088], ["O", 0.8493, 0.0827, 0.8243], ["Ti", 0.1817, 0.1894, 0.6605], ["O", 0.7159, 0.6625, 0.9115], ["O", 0.1399, 0.1829, 0.5063], ["Ti", 0.8314, 0.9992, 0.9806], ["O", 0.4799, 0.9058, 0.5235], ["N", 0.6646, 0.0707, 0.5851], ["O", 0.6685, 0.9236, 0.344], ["O", 0.6, 0.5578, 0.057], ["O", 0.6028, 0.1694, 0.3783], ["O", 0.5496, 0.1088, 0.1053], ["O", 0.856, 0.1497, 0.4757], ["Ti", 0.0013, 0.0916, 0.4943], ["O", 0.3139, 0.1104, 0.178], ["O", 0.2731, 0.0458, 0.6918], ["O", 0.752, 0.4488, 0.8917], ["Ti", 0.0789, 0.8963, 0.3558], ["Ti", 0.7284, 0.2151, 0.522], ["Sn", 0.7781, 0.305, 0.9877], ["O", 0.2234, 0.4068, 0.2974], ["O", 0.7566, 0.7019, 0.1733], ["O", 0.4156, 0.1164, 0.5159], ["O", 0.5312, 0.7664, 0.8249], ["O", 0.3718, 0.1958, 0.9466], ["O", 0.809, 0.2618, 0.6744], ["Ti", 0.305, 0.9555, 0.244]]}, "run_times": ["r²SCAN and HSE06 on the channel's crystal in our DFT code (4 atoms): 11 s on 16 vCPUs (Intel Xeon).", "melt, quench and vibrations of the glass with PET-MAD, 6 runs (107 atoms): 1,695 to 3,002 s each on 4 vCPUs (AMD EPYC).", "r²SCAN relaxation of the glass in our DFT code, 6 runs (107 atoms): 358 to 1,811 s each on 16 vCPUs (Intel Xeon).", "levels of the glass in our DFT code, once with HSE06 and twice with dielectric-dependent PBE0, 6 runs (107 atoms): 450 to 1,489 s each on 16 vCPUs (Intel Xeon).", "melt and quench of the insulator on the channel with PET-MAD, 10 runs (290 atoms): 1,040 to 1,725 s each on 16 vCPUs (AMD EPYC).", "r²SCAN relaxation of the stack in our DFT code, 10 runs (380 atoms): 795 to 1,694 s each on 16 vCPUs (Intel Xeon)."]}